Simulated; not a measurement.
{"formula": "LuNiSi3", "space_group": "Cmmm", "property": "relaxed structure and ground state", "method": {"name": "r²SCAN", "program": "VASP 6.6.1", "in_general": "The crystal is relaxed with density functional theory in VASP, a plane-wave PAW code, using r²SCAN, a meta-GGA functional, with spin. DFT starts from a learned potential's guess (PET-MAD or PET-OMat) where that lies near the starting structure, and from the starting structure too where the guess goes far. A few collinear magnetic orders are tried wherever a moment survives, and the relaxation keeps the starting symmetry unless such an order lowers it. All this is at 0 K, for perfectly ordered crystals, without zero-point energy, spin–orbit coupling, a Hubbard U or long-range dispersion forces. VASP gives the energies, forces and stresses, and our own optimiser moves the atoms and the cell, with the stress corrected for the finite cutoff."}, "structure": {"cell": {"a": 3.886, "b": 20.737, "c": 3.885}, "sites": [["Lu", "4i", 0, 0.1692, 0], ["Ni", "4j", 0, 0.3889, 0.5], ["Si", "4i", 0, 0.4434, 0], ["Si", "4j", 0, 0.0567, 0.5], ["Si", "4j", 0, 0.2819, 0.5]], "relaxed_in": "r²SCAN", "starting_structure": "a calculated one, made by putting other elements into a structure from the Materials Project or the Crystallography Open Database and relaxing it with the learned potential PET-OMat", "before_relaxation": {"space_group": "Cmmm", "cell": {"a": 3.9, "b": 20.85, "c": 3.896}, "sites": [["Lu", "4i", 0, 0.1686, 0], ["Ni", "4j", 0, 0.3879, 0.5], ["Si", "4i", 0, 0.4437, 0], ["Si", "4j", 0, 0.0565, 0.5], ["Si", "4j", 0, 0.2814, 0.5]]}}, "values": {"volume_Å3_per_atom": 15.65, "density_g_per_cm3": 6.75, "formation_energy_eV_per_atom": -0.668, "cohesive_energy_eV_per_atom": 5.26, "band_gap_eV": 0.0, "magnetic_order": "none"}, "notes_on_the_results": {"notes": ["Relaxed LuNiSi₃: space group Cmmm, 10 atoms in the primitive cell, 15.65 Å³ per atom, 6.75 g/cm³", "Neighbours: Lu has 10 Si (4 at 2.93 and 6 at 3.04 Å) and 4 Ni at 3.00 Å. Ni has 5 Si (1 at 2.22 and 4 at 2.25 Å) and 4 Lu at 3.00 Å. Si1 has 2 Ni at 2.25 Å, 1 Si at 2.35 Å and 2 Lu at 3.04 Å [4 more Si at 2.75 Å]. Si2 has 2 Ni at 2.25 Å, 1 Si at 2.35 Å and 2 Lu at 3.04 Å [4 more Si at 2.75 Å]. Si3 has 1 Ni at 2.22 Å, 2 Si at 2.35 Å and 6 Lu (4 at 2.93 and 2 at 3.04 Å). The shortest Lu–Lu distance is 3.87 Å and Ni–Ni 3.88 Å.", "Formation energy: −0.668 eV per atom, from hcp Lu (space group P6_3/mmc, ferromagnetic in r²SCAN, unlike the real metal; the moments lower it by about 25 meV per atom), ferromagnetic fcc Ni (space group Fm-3m) and Si (space group Fd-3m).", "Magnetism: no moments. No lower state came from starting with parallel spins.", "Band gap (r²SCAN): none, so it is a metal. The density of states at the Fermi level, averaged over about 0.1 eV, is 0.21 per eV per atom."]}, "run_times": {"this_calculation": ["The learned potential PET-OMat, first guess at the structure, which DFT may not use (10 atoms): 8 s on 4 vCPUs (AMD EPYC).", "VASP, r²SCAN single point, 4 runs (10 atoms, light settings): from 2.7 min (160 k-points) to 8.4 min (160 k-points, spin-polarised) on 4 vCPUs (AMD EPYC), summing to 21 min.", "VASP, r²SCAN single point (10 atoms, 280 k-points): 2.9 min on 16 vCPUs (AMD EPYC).", "The learned potential PET-OMat, finite-difference Hessian to precondition DFT's relaxation, 2 runs (10 atoms): 9 to 10 s each on 4 vCPUs (Intel Xeon).", "VASP, r²SCAN relaxation, 2 runs (10 atoms, 2 steps): 4.1 min (128 k-points) and 6.2 min (280 k-points) on 16 vCPUs.", "VASP, r²SCAN single point with band energies (10 atoms, 280 k-points, bands at 150 k-points): 6.8 min on 16 vCPUs (AMD EPYC).", "Together these used 6.8 vCPU-hours."]}}